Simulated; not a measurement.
{"material": "amorphous SiO₂/largely crystalline HfO₂ with an oxide layer of 50% Na and 50% Zr", "family": "dipole layers between amorphous silica and largely crystalline hafnia", "design": {"dopant": "Zr", "codopant": "Na", "share": 50}, "added_cations_1e14_per_cm2": {"Na": 3.63, "Zr": 3.63}, "method": "Learned potentials made this structure. NEP89 quenched the two films, and PET-MAD relaxed them, and then, with every mass set to 25 u, melted the middle of the stack at 5000 K, held it at 3200 K for 4.5 ps, cooled it to 1400 K in 9 ps and then to 100 K, and relaxed it. r²SCAN at 500 eV (PAW, Γ point, dipole correction) then relaxed it for up to 12 steps, towards 0.12 eV/Å. Atoms tagged 0 stayed where the potentials put them, and those tagged 2 moved as one body. The undoped stacks' and crystalline oxides' values were calculated beforehand in the DFT code, with the same PAW files. A threshold shift is the vacuum step of a blank, which is the same stack with a layer of HfO₂, less this stack's.", "check_against_measurements": "This method missed its check: for six elements, differences between mean shifts were 0.32 V off, where 0.25 was allowed and predicting no change gives 0.44. That supports a large change's direction, and not its size. The other quantities are unchecked. No measured shift was compared for Na. No measured shift was compared for Zr.", "limits": "There is no silicon channel, gate metal or fixed charge, and the layer was put at the interface by hand. The potentials have no explicit long-range electrostatics. PET-MAD's energies favour large dipoles more than r²SCAN's do, so it probably exaggerates differences between layers. The slab's free faces can set its gap. The melt's height is fixed by an assumed volume for each oxide, which the added thickness mostly repeats.", "note": "This is one small glass. Its step scatters from glass to glass by 0.6 to 1.2 V, depending on the layer, so only the mean of many is a prediction. A state's shares are as the DFT code divides it among the atoms, and another division would give other shares.", "zero_of_the_shifts": "The blank only adds HfO₂ to HfO₂, which should shift nothing, yet its vacuum step lies 0.26 ± 0.05 V from that of the stack with no layer, for an unknown cause. So the zero of these shifts is unsure by about that much, and those from the blank were mostly more negative than the measured ones.", "threshold_shift_of_all_cells_V": {"mean": -0.966, "standard_error": 0.083, "cells": 127, "mean_from_the_stack_with_no_layer": -0.701}, "r2SCAN": {"vacuum_step_hafnia_less_silica_eV": -0.937, "slab_gap_eV": 4.014, "highest_filled_state_shares": {"O": 0.93, "Si": 0.05, "Hf": 0.0, "Zr": 0.0, "Na": 0.01}, "lowest_empty_state_shares": {"O": 0.4, "Si": 0.0, "Hf": 0.53, "Zr": 0.07, "Na": 0.0}, "threshold_shift_V": -0.165, "largest_force_left_eV_per_angstrom": 0.079, "dopants": {"Na": {"effective_coordination_number": 4.7, "oxygen_bond_angstrom": 2.391, "share_of_its_oxygens_on_Si": 0.78, "share_of_its_oxygens_on_Hf": 0.28}, "Zr": {"effective_coordination_number": 5.41, "oxygen_bond_angstrom": 2.084, "share_of_its_oxygens_on_Si": 0.52, "share_of_its_oxygens_on_Hf": 0.52}}, "Si_O_Si_bridges": 40, "oxygens_on_one_Si": 16, "O_O_bonds": 0}, "structure_from_the_learned_potentials": {"cell_angstrom": [10.5, 10.5, 28.0], "elements": "O Si O Si O O Si Si O Si O Si O O O O Si O O O O Si Si O O O Si O O O O O Si O O O O Si O O O O Si O O Si Si Si O O O Si O O Si O O O O O O Si Si O O O O O Si Si Si Si O O O O O Hf O Hf O Hf O O O O Hf O O O Hf O O O Hf Hf O O O O O Hf O O O Hf O O O O O Hf Hf Hf Hf Hf Hf O O Hf O O O O Hf Hf O Hf O O Hf O Hf O O O O Hf Hf Hf O O O O O O Zr O Na Zr Zr Na O Zr O O O O Na O O Na", "tags": "110001111000001110101000011001101010100010010100000011001001111111111100121211121111221212211211111221221222122112122122212212122222111122121211111111111111111111", "positions_angstrom": [[1.887, 10.081, 15.172], [4.934, 5.547, 12.239], [5.775, 4.204, 5.342], [0.482, 7.724, 5.986], [7.397, 4.171, 7.352], [3.043, 3.512, 9.602], [4.025, 0.667, 11.614], [1.857, 7.808, 11.638], [7.207, 7.468, 14.762], [7.151, 4.893, 5.905], [1.87, 5.605, 8.221], [2.647, 4.184, 8.231], [4.549, 8.046, 6.243], [10.038, 4.964, 7.217], [6.65, 2.309, 9.39], [7.454, 5.182, 9.65], [6.44, 6.421, 9.614], [0.224, 9.252, 5.441], [7.462, 7.743, 9.64], [6.677, 8.81, 7.356], [3.533, 4.808, 11.83], [1.114, 0.074, 5.894], [10.056, 5.0, 5.586], [2.691, 8.866, 8.147], [0.391, 0.531, 7.262], [9.43, 3.45, 10.135], [2.85, 3.501, 11.222], [0.072, 7.45, 7.561], [1.223, 1.496, 5.113], [9.967, 5.977, 9.611], [0.8, 0.538, 12.816], [8.544, 4.627, 5.081], [2.639, 9.089, 9.776], [0.797, 4.043, 5.105], [3.728, 2.232, 11.621], [3.434, 2.932, 5.397], [6.987, 10.284, 9.601], [5.918, 7.465, 6.874], [4.088, 4.281, 7.496], [10.306, 6.548, 5.103], [8.601, 9.752, 15.479], [8.363, 1.619, 7.447], [0.286, 5.98, 8.242], [8.735, 5.33, 11.902], [2.669, 10.062, 5.947], [7.164, 5.986, 15.465], [9.507, 0.617, 8.069], [7.537, 9.067, 8.702], [5.611, 6.534, 8.167], [2.092, 7.518, 5.934], [8.942, 9.605, 8.174], [4.738, 3.371, 6.3], [5.626, 0.688, 11.444], [9.981, 0.987, 9.569], [7.131, 2.637, 7.837], [1.788, 3.089, 7.359], [1.329, 3.263, 11.518], [5.706, 2.26, 7.07], [6.842, 6.506, 5.938], [0.155, 3.235, 17.138], [3.376, 0.02, 10.194], [6.927, 1.113, 10.544], [7.248, 8.899, 15.507], [5.494, 6.353, 10.908], [4.432, 6.539, 13.451], [1.16, 8.903, 10.474], [5.161, 2.748, 15.566], [3.458, 0.034, 12.967], [1.938, 10.13, 13.528], [8.918, 4.923, 10.351], [1.808, 2.898, 5.721], [3.081, 8.616, 6.581], [0.132, 0.527, 17.208], [1.943, 9.167, 22.915], [7.761, 2.064, 14.302], [5.444, 9.165, 22.91], [5.339, 2.854, 18.842], [0.288, 7.145, 18.763], [5.426, 8.191, 18.994], [3.694, 2.767, 22.477], [1.96, 5.693, 19.193], [3.518, 1.763, 18.792], [7.146, 8.508, 17.146], [1.888, 8.55, 13.094], [3.696, 4.237, 21.086], [7.196, 4.236, 21.095], [5.169, 3.989, 17.125], [1.952, 6.724, 22.859], [1.858, 0.401, 19.136], [0.193, 4.24, 21.098], [7.193, 2.763, 22.481], [2.114, 8.208, 18.667], [3.682, 0.299, 17.32], [8.943, 6.723, 22.866], [3.761, 6.974, 18.767], [0.194, 1.84, 18.789], [3.753, 5.562, 17.34], [3.964, 8.111, 16.769], [3.285, 7.939, 10.756], [1.947, 3.916, 22.906], [7.198, 1.511, 20.895], [5.32, 9.642, 17.593], [3.702, 6.765, 20.9], [0.186, 1.514, 20.9], [8.823, 5.592, 19.26], [5.446, 5.354, 21.383], [0.191, 9.485, 21.101], [7.196, 6.763, 20.904], [5.422, 0.36, 19.265], [3.692, 9.485, 21.094], [8.942, 3.914, 22.914], [7.191, 6.992, 18.823], [1.838, 4.486, 17.437], [3.695, 8.016, 22.487], [1.817, 9.781, 17.176], [0.193, 8.019, 22.494], [8.944, 5.355, 21.39], [3.35, 3.085, 17.218], [5.445, 1.471, 22.847], [7.194, 8.015, 22.491], [3.692, 1.51, 20.895], [8.924, 2.943, 19.044], [7.196, 9.483, 21.096], [5.445, 6.721, 22.86], [9.051, 9.68, 17.578], [0.192, 2.767, 22.485], [7.235, 3.179, 17.114], [5.445, 0.099, 21.378], [0.196, 6.766, 20.909], [8.942, 9.166, 22.919], [1.942, 0.102, 21.383], [5.441, 3.913, 22.907], [6.556, 1.476, 15.579], [0.163, 8.512, 17.187], [8.938, 0.405, 19.228], [8.938, 8.159, 18.981], [1.942, 1.475, 22.851], [8.942, 0.103, 21.384], [7.146, 1.882, 18.873], [1.947, 5.356, 21.384], [2.192, 5.369, 15.458], [8.94, 1.472, 22.858], [0.116, 5.744, 17.368], [5.595, 5.644, 19.154], [5.958, 9.901, 15.371], [6.064, 4.491, 12.7], [10.219, 1.967, 11.354], [8.07, 1.566, 11.554], [0.699, 4.853, 13.133], [9.002, 4.387, 17.581], [7.958, 3.77, 13.132], [9.567, 7.578, 11.23], [5.608, 5.534, 15.657], [3.736, 6.521, 15.323], [1.832, 2.981, 19.092], [7.655, 5.996, 17.041], [7.098, 0.55, 17.365], [1.039, 6.498, 11.785], [9.949, 1.172, 14.608], [8.173, 4.928, 14.825], [9.775, 3.014, 13.042], [4.331, 1.647, 8.872]]}, "structure_after_r2SCAN": {"cell_angstrom": [10.5, 10.5, 28.0], "elements": "O Si O Si O O Si Si O Si O Si O O O O Si O O O O Si Si O O O Si O O O O O Si O O O O Si O O O O Si O O Si Si Si O O O Si O O Si O O O O O O Si Si O O O O O Si Si Si Si O O O O O Hf O Hf O Hf O O O O Hf O O O Hf O O O Hf Hf O O O O O Hf O O O Hf O O O O O Hf Hf Hf Hf Hf Hf O O Hf O O O O Hf Hf O Hf O O Hf O Hf O O O O Hf Hf Hf O O O O O O Zr O Na Zr Zr Na O Zr O O O O Na O O Na", "tags": "110001111000001110101000011001101010100010010100000011001001111111111100121211121111221212211211111221221222122112122122212212122222111122121211111111111111111111", "positions_angstrom": [[1.405, 10.367, 14.975], [4.736, 5.812, 12.168], [5.775, 4.204, 5.342], [0.482, 7.724, 5.986], [7.397, 4.171, 7.352], [2.953, 3.525, 9.616], [3.962, 0.723, 11.555], [1.885, 7.869, 11.636], [6.615, 7.871, 14.441], [7.151, 4.893, 5.905], [1.87, 5.605, 8.221], [2.647, 4.184, 8.231], [4.549, 8.046, 6.243], [10.038, 4.964, 7.217], [6.655, 2.284, 9.406], [7.377, 5.199, 9.68], [6.405, 6.468, 9.606], [0.224, 9.252, 5.441], [7.475, 7.747, 9.64], [6.677, 8.81, 7.356], [3.485, 4.835, 11.808], [1.114, 0.074, 5.894], [10.056, 5.0, 5.586], [2.691, 8.866, 8.147], [0.391, 0.531, 7.262], [9.324, 3.539, 10.185], [2.83, 3.5, 11.24], [0.072, 7.45, 7.561], [1.223, 1.496, 5.113], [9.951, 6.02, 9.595], [0.494, 0.508, 12.589], [8.544, 4.627, 5.081], [2.612, 9.17, 9.75], [0.797, 4.043, 5.105], [3.874, 2.317, 11.533], [3.434, 2.932, 5.397], [6.872, 10.261, 9.526], [5.918, 7.465, 6.874], [4.088, 4.281, 7.496], [10.306, 6.548, 5.103], [7.951, 10.181, 15.132], [8.363, 1.619, 7.447], [0.286, 5.98, 8.242], [8.703, 5.591, 11.845], [2.669, 10.062, 5.947], [6.534, 6.416, 15.184], [9.507, 0.617, 8.069], [7.537, 9.067, 8.702], [5.611, 6.534, 8.167], [2.092, 7.518, 5.934], [8.942, 9.605, 8.174], [4.738, 3.371, 6.3], [5.571, 0.594, 11.45], [9.997, 1.069, 9.528], [7.131, 2.637, 7.837], [1.788, 3.089, 7.359], [1.349, 3.152, 11.629], [5.706, 2.26, 7.07], [6.842, 6.506, 5.938], [-0.542, 3.751, 16.756], [3.314, 0.127, 10.122], [6.879, 1.031, 10.533], [6.595, 9.334, 15.147], [5.356, 6.477, 10.802], [4.005, 6.907, 13.132], [1.154, 8.962, 10.486], [4.467, 3.082, 15.084], [3.178, 0.209, 12.852], [1.668, 10.258, 13.389], [8.866, 5.034, 10.337], [1.808, 2.898, 5.721], [3.081, 8.616, 6.581], [-0.567, 1.029, 16.845], [1.234, 9.76, 22.545], [7.233, 2.474, 13.942], [4.734, 9.758, 22.541], [4.612, 3.414, 18.399], [-0.446, 7.631, 18.395], [4.725, 8.77, 18.662], [2.985, 3.361, 22.107], [1.268, 6.224, 18.811], [2.823, 2.295, 18.412], [6.455, 8.999, 16.786], [1.827, 8.612, 13.137], [2.987, 4.83, 20.716], [6.486, 4.829, 20.725], [4.433, 4.375, 16.593], [1.243, 7.318, 22.489], [1.136, 0.954, 18.8], [-0.516, 4.833, 20.728], [6.484, 3.356, 22.111], [1.43, 8.708, 18.312], [2.98, 0.765, 17.024], [8.234, 7.316, 22.496], [3.109, 7.452, 18.378], [-0.53, 2.395, 18.402], [3.087, 6.011, 16.954], [3.388, 8.534, 16.424], [3.303, 8.083, 10.766], [1.238, 4.509, 22.537], [6.488, 2.104, 20.525], [4.639, 10.153, 17.23], [2.993, 7.359, 20.531], [-0.523, 2.107, 20.53], [8.193, 6.176, 18.883], [4.737, 5.948, 21.013], [-0.518, 10.079, 20.731], [6.487, 7.357, 20.534], [4.749, 0.94, 18.889], [2.983, 10.079, 20.724], [8.232, 4.508, 22.545], [6.476, 7.563, 18.49], [1.157, 4.982, 17.069], [2.986, 8.61, 22.118], [1.114, 10.26, 16.959], [-0.516, 8.612, 22.124], [8.234, 5.949, 21.021], [2.604, 3.516, 16.758], [4.736, 2.065, 22.477], [6.484, 8.609, 22.121], [2.983, 2.104, 20.525], [8.197, 3.503, 18.631], [6.486, 10.076, 20.726], [4.736, 7.315, 22.49], [8.339, 10.198, 17.246], [-0.517, 3.361, 22.115], [6.508, 3.633, 16.672], [4.735, 0.692, 21.008], [-0.514, 7.36, 20.539], [8.232, 9.76, 22.549], [1.233, 0.696, 21.014], [4.732, 4.507, 22.538], [5.944, 1.906, 15.155], [-0.556, 9.014, 16.87], [8.227, 0.981, 18.857], [8.216, 8.727, 18.655], [1.233, 2.069, 22.482], [8.233, 0.696, 21.014], [6.426, 2.418, 18.472], [1.237, 5.949, 21.015], [1.592, 5.805, 15.04], [8.23, 2.066, 22.488], [-0.553, 6.256, 16.964], [4.86, 6.25, 18.864], [5.318, 10.342, 14.966], [5.97, 5.004, 12.821], [10.078, 2.01, 11.332], [8.101, 1.272, 11.493], [0.702, 4.878, 13.062], [8.311, 4.934, 17.167], [7.863, 4.239, 13.176], [9.609, 7.725, 11.164], [4.984, 5.94, 15.278], [3.072, 7.034, 14.916], [1.137, 3.524, 18.699], [6.874, 6.506, 16.785], [6.411, 1.032, 16.987], [1.091, 6.553, 11.729], [9.466, 1.279, 14.363], [7.786, 5.403, 14.868], [9.531, 3.191, 12.992], [4.349, 1.757, 8.898]]}, "run_times": ["melt and quench of 2 cells with the learned potential PET-MAD, 64 runs (162 atoms): 2,088 to 6,656 s each on 4 vCPUs (AMD EPYC, Intel Xeon).", "r²SCAN relaxation, 127 runs (162 atoms): 109 to 982 s each on 16 vCPUs (AMD EPYC, Intel Xeon).", "HSE06 single point, 4 runs (162 atoms): 477 to 1,001 s each on 16 vCPUs (AMD EPYC, Intel Xeon)."]}